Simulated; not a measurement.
{"material": "amorphous SiO₂/largely crystalline HfO₂ with an oxide layer of 50% B and 50% Mg", "family": "dipole layers between amorphous silica and largely crystalline hafnia", "design": {"dopant": "Mg", "codopant": "B", "share": 50}, "added_cations_1e14_per_cm2": {"B": 3.63, "Mg": 3.63}, "method": "Learned potentials made this structure. NEP89 quenched the two films, and PET-MAD relaxed them, and then, with every mass set to 25 u, melted the middle of the stack at 5000 K, held it at 3200 K for 4.5 ps, cooled it to 1400 K in 9 ps and then to 100 K, and relaxed it. r²SCAN at 500 eV (PAW, Γ point, dipole correction) then relaxed it for up to 12 steps, towards 0.12 eV/Å. Atoms tagged 0 stayed where the potentials put them, and those tagged 2 moved as one body. The undoped stacks' and crystalline oxides' values were calculated beforehand in the DFT code, with the same PAW files. A threshold shift is the vacuum step of a blank, which is the same stack with a layer of HfO₂, less this stack's.", "check_against_measurements": "This method missed its check: for six elements, differences between mean shifts were 0.32 V off, where 0.25 was allowed and predicting no change gives 0.44. That supports a large change's direction, and not its size. The other quantities are unchecked.", "limits": "There is no silicon channel, gate metal or fixed charge, and the layer was put at the interface by hand. The potentials have no explicit long-range electrostatics. PET-MAD's energies favour large dipoles more than r²SCAN's do, so it probably exaggerates differences between layers. The slab's free faces can set its gap. The melt's height is fixed by an assumed volume for each oxide, which the added thickness mostly repeats.", "note": "This is one small glass. Its step scatters from glass to glass by 0.6 to 1.2 V, depending on the layer, so only the mean of many is a prediction. A state's shares are as the DFT code divides it among the atoms, and another division would give other shares.", "zero_of_the_shifts": "The blank only adds HfO₂ to HfO₂, which should shift nothing, yet its vacuum step lies 0.26 ± 0.05 V from that of the stack with no layer, for an unknown cause. So the zero of these shifts is unsure by about that much, and those from the blank were mostly more negative than the measured ones. This layer's mean shift is negative from the blank and positive from the stack with no layer, so the calculation doesn't show which way it moves a threshold.", "threshold_shift_of_all_cells_V": {"mean": -0.23, "standard_error": 0.079, "cells": 127, "mean_from_the_stack_with_no_layer": 0.039}, "r2SCAN": {"vacuum_step_hafnia_less_silica_eV": -1.173, "slab_gap_eV": 4.404, "highest_filled_state_shares": {"O": 0.95, "Si": 0.0, "Hf": 0.04, "Mg": 0.0, "B": 0.0}, "lowest_empty_state_shares": {"O": 0.38, "Si": 0.0, "Hf": 0.61, "Mg": 0.0, "B": 0.0}, "threshold_shift_V": -0.487, "largest_force_left_eV_per_angstrom": 0.104, "dopants": {"B": {"effective_coordination_number": 2.95, "oxygen_bond_angstrom": 1.374, "share_of_its_oxygens_on_Si": 0.0, "share_of_its_oxygens_on_Hf": 0.92}, "Mg": {"effective_coordination_number": 4.39, "oxygen_bond_angstrom": 2.026, "share_of_its_oxygens_on_Si": 0.07, "share_of_its_oxygens_on_Hf": 0.87}}, "Si_O_Si_bridges": 45, "oxygens_on_one_Si": 6, "O_O_bonds": 0}, "structure_from_the_learned_potentials": {"cell_angstrom": [10.5, 10.5, 28.0], "elements": "O O O O O O Si O O O O Si O Si O O O O O O Si Si O O O Si O O Si Si O O Si O O O Si Si O O O Si O Si O Si O O O O O Si Si Si O O Si Si O Si O Si O Si O O O Si O O O Si O Hf Hf O O Hf O Hf Hf O O Hf O O Hf O O O O O Hf Hf Hf O O O O O O Hf O Hf O O O Hf O Hf O Hf Hf Hf O O Hf O O O O O O Hf O O O O O O O O Hf O O O Hf Hf O O Hf Hf O O O O O O Mg Mg O O O B Mg O B O O B Mg B", "tags": "011100101001001010101011100101000010110010110100011001110010010011011101122211221122222221111111222122221222111221111121211112221121122121222111111111111111111111", "positions_angstrom": [[5.513, 0.102, 5.413], [10.052, 0.674, 9.864], [9.297, 2.43, 15.772], [6.455, 7.111, 10.02], [1.048, 9.253, 6.176], [4.401, 6.578, 8.301], [4.347, 3.528, 9.556], [0.268, 1.223, 5.372], [6.074, 0.938, 12.34], [9.171, 1.807, 7.358], [7.974, 6.078, 5.244], [4.929, 2.049, 12.122], [6.774, 4.021, 6.222], [9.333, 6.546, 7.985], [8.183, 9.988, 11.983], [2.059, 8.61, 8.49], [8.319, 7.103, 11.909], [5.366, 3.629, 8.303], [9.097, 6.472, 9.579], [2.837, 3.448, 8.863], [5.161, 7.654, 9.23], [8.251, 4.642, 6.022], [2.912, 6.286, 12.536], [7.304, 4.877, 10.954], [4.69, 4.783, 10.57], [6.03, 10.327, 8.427], [4.247, 4.987, 6.259], [6.455, 10.469, 9.977], [10.263, 1.562, 8.51], [2.333, 8.495, 10.056], [8.074, 7.434, 7.43], [4.642, 2.486, 6.004], [9.298, 1.867, 5.738], [9.106, 3.44, 5.3], [0.106, 0.326, 12.435], [2.879, 0.58, 5.912], [6.623, 10.131, 11.583], [1.564, 6.033, 11.69], [4.71, 0.629, 7.886], [7.489, 8.835, 5.317], [3.695, 1.648, 13.078], [4.408, 0.924, 6.296], [1.485, 7.251, 10.604], [0.782, 0.582, 10.977], [7.22, 0.104, 7.373], [5.859, 4.779, 11.746], [5.75, 8.758, 8.19], [9.016, 5.047, 7.411], [2.831, 7.26, 6.356], [1.588, 1.993, 10.891], [1.847, 9.883, 10.71], [1.318, 0.357, 6.292], [1.547, 7.996, 7.082], [1.541, 3.315, 9.914], [5.664, 3.42, 12.578], [1.51, 4.626, 10.86], [7.268, 7.373, 5.997], [4.265, 6.544, 6.679], [5.813, 8.863, 12.127], [5.257, 3.793, 6.691], [1.049, 0.831, 7.829], [9.411, 6.929, 13.086], [5.643, 7.14, 6.037], [7.098, 10.354, 5.761], [4.537, 2.228, 10.536], [3.968, 8.186, 10.289], [0.276, 7.023, 7.365], [9.356, 9.972, 13.091], [5.81, 5.99, 12.817], [0.227, 3.064, 8.998], [8.124, 0.929, 5.1], [7.806, 6.381, 10.575], [3.171, 7.527, 17.641], [0.415, 1.944, 22.47], [0.416, 7.199, 22.468], [5.668, 3.098, 22.891], [1.762, 2.498, 15.411], [3.664, 0.984, 18.703], [9.169, 8.349, 22.893], [9.166, 9.784, 21.364], [0.298, 6.08, 18.693], [5.572, 0.072, 18.819], [2.16, 8.347, 22.894], [7.415, 7.201, 22.473], [7.415, 0.695, 20.883], [3.914, 0.695, 20.881], [2.165, 4.534, 21.371], [5.666, 8.349, 22.9], [9.166, 5.907, 22.841], [4.168, 2.821, 18.081], [9.334, 9.886, 19.273], [7.029, 4.367, 15.383], [6.62, 6.264, 15.211], [4.45, 7.606, 12.844], [9.054, 8.729, 17.728], [5.808, 7.356, 19.02], [7.419, 3.421, 21.076], [3.915, 5.946, 20.886], [0.418, 5.938, 20.888], [8.987, 7.203, 19.034], [0.417, 3.412, 21.079], [3.915, 7.197, 22.472], [5.662, 0.657, 22.838], [2.164, 9.782, 21.363], [3.145, 9.071, 13.37], [0.415, 8.662, 21.07], [2.168, 5.905, 22.842], [5.667, 4.538, 21.367], [7.454, 9.97, 17.276], [5.749, 3.494, 16.999], [5.695, 4.734, 19.222], [5.665, 9.786, 21.369], [9.169, 4.536, 21.37], [3.386, 1.392, 15.004], [0.453, 4.303, 14.593], [9.282, 2.361, 18.638], [1.997, 9.123, 17.101], [0.446, 7.813, 17.616], [2.163, 3.094, 22.899], [1.794, 10.317, 14.907], [3.916, 3.42, 21.082], [0.105, 10.359, 17.067], [2.17, 5.157, 19.043], [4.24, 6.249, 18.775], [2.16, 8.059, 15.3], [9.164, 0.654, 22.837], [3.916, 8.669, 21.084], [0.415, 0.688, 20.885], [4.814, 2.578, 15.505], [2.118, 10.001, 19.095], [7.414, 5.948, 20.889], [1.797, 2.05, 18.556], [7.287, 6.081, 18.726], [9.166, 3.097, 22.896], [5.664, 5.907, 22.841], [3.451, 0.188, 16.832], [7.416, 1.951, 22.466], [9.232, 4.355, 15.626], [7.414, 8.669, 21.082], [2.164, 0.652, 22.835], [3.914, 1.947, 22.467], [0.176, 0.957, 18.828], [2.441, 4.704, 15.942], [7.633, 6.998, 16.812], [6.609, 1.596, 17.271], [0.205, 6.118, 12.577], [7.765, 4.052, 17.705], [9.026, 0.144, 14.513], [0.192, 1.054, 15.28], [2.394, 3.688, 17.703], [10.354, 4.991, 17.133], [4.911, 7.288, 14.785], [9.213, 4.667, 19.322], [8.765, 3.59, 18.539], [7.977, 1.012, 15.934], [9.846, 8.454, 13.443], [1.559, 3.926, 15.253], [8.649, 6.176, 14.342], [5.076, 5.536, 16.851], [6.526, 0.346, 17.873], [3.358, 6.499, 15.82], [2.324, 9.11, 14.423]]}, "structure_after_r2SCAN": {"cell_angstrom": [10.5, 10.5, 28.0], "elements": "O O O O O O Si O O O O Si O Si O O O O O O Si Si O O O Si O O Si Si O O Si O O O Si Si O O O Si O Si O Si O O O O O Si Si Si O O Si Si O Si O Si O Si O O O Si O O O Si O Hf Hf O O Hf O Hf Hf O O Hf O O Hf O O O O O Hf Hf Hf O O O O O O Hf O Hf O O O Hf O Hf O Hf Hf Hf O O Hf O O O O O O Hf O O O O O O O O Hf O O O Hf Hf O O Hf Hf O O O O O O Mg Mg O O O B Mg O B O O B Mg B", "tags": "011100101001001010101011100101000010110010110100011001110010010011011101122211221122222221111111222122221222111221111121211112221121122121222111111111111111111111", "positions_angstrom": [[5.513, 0.102, 5.413], [10.058, 0.703, 9.873], [9.223, 2.601, 15.529], [6.424, 7.109, 10.013], [1.048, 9.253, 6.176], [4.401, 6.578, 8.301], [4.345, 3.541, 9.547], [0.268, 1.223, 5.372], [6.197, 1.032, 12.31], [9.171, 1.807, 7.358], [7.974, 6.078, 5.244], [4.992, 2.078, 12.079], [6.774, 4.021, 6.222], [9.333, 6.546, 7.985], [8.231, 10.015, 11.888], [2.059, 8.61, 8.49], [8.282, 7.223, 11.844], [5.366, 3.629, 8.303], [9.088, 6.468, 9.572], [2.837, 3.448, 8.863], [5.147, 7.664, 9.219], [8.251, 4.642, 6.022], [2.877, 6.291, 12.499], [7.301, 4.92, 10.984], [4.673, 4.808, 10.552], [6.03, 10.327, 8.427], [4.247, 4.987, 6.259], [6.467, 10.508, 9.955], [10.263, 1.562, 8.51], [2.323, 8.563, 10.052], [8.074, 7.434, 7.43], [4.642, 2.486, 6.004], [9.298, 1.867, 5.738], [9.106, 3.44, 5.3], [0.13, 0.406, 12.423], [2.879, 0.58, 5.912], [6.664, 10.191, 11.55], [1.531, 6.086, 11.643], [4.71, 0.629, 7.886], [7.489, 8.835, 5.317], [3.747, 1.608, 12.975], [4.408, 0.924, 6.296], [1.457, 7.353, 10.619], [0.804, 0.654, 10.964], [7.22, 0.104, 7.373], [5.834, 4.832, 11.732], [5.75, 8.758, 8.19], [9.016, 5.047, 7.411], [2.831, 7.26, 6.356], [1.576, 2.079, 10.904], [1.877, 9.984, 10.647], [1.318, 0.357, 6.292], [1.547, 7.996, 7.082], [1.526, 3.364, 9.885], [5.651, 3.476, 12.563], [1.482, 4.71, 10.768], [7.268, 7.373, 5.997], [4.265, 6.544, 6.679], [5.817, 8.956, 12.094], [5.257, 3.793, 6.691], [1.049, 0.831, 7.829], [9.395, 7.021, 12.994], [5.643, 7.14, 6.037], [7.098, 10.354, 5.761], [4.592, 2.239, 10.499], [3.959, 8.211, 10.284], [0.276, 7.023, 7.365], [9.368, 10.03, 13.021], [5.75, 6.068, 12.776], [0.225, 3.075, 8.966], [8.124, 0.929, 5.1], [7.793, 6.413, 10.558], [3.131, 7.774, 17.416], [0.395, 2.258, 22.235], [0.396, 7.513, 22.233], [5.648, 3.412, 22.656], [1.702, 2.674, 15.164], [3.648, 1.229, 18.502], [9.149, 8.663, 22.658], [9.146, 10.098, 21.129], [0.28, 6.349, 18.454], [5.554, 0.304, 18.644], [2.14, 8.661, 22.659], [7.395, 7.515, 22.238], [7.395, 1.009, 20.648], [3.895, 1.009, 20.646], [2.146, 4.847, 21.136], [5.646, 8.662, 22.665], [9.146, 6.221, 22.606], [4.162, 3.067, 17.93], [9.314, 10.18, 19.036], [6.942, 4.55, 15.199], [6.5, 6.444, 15.031], [4.374, 7.709, 12.69], [9.055, 9.012, 17.507], [5.787, 7.626, 18.776], [7.399, 3.735, 20.842], [3.896, 6.26, 20.651], [0.399, 6.252, 20.653], [8.974, 7.495, 18.801], [0.397, 3.726, 20.844], [3.895, 7.511, 22.237], [5.643, 0.971, 22.603], [2.144, 10.096, 21.128], [2.991, 9.105, 13.098], [0.395, 8.976, 20.835], [2.148, 6.219, 22.608], [5.647, 4.852, 21.132], [7.405, 10.197, 17.08], [5.741, 3.723, 16.828], [5.7, 5.013, 18.969], [5.645, 10.1, 21.134], [9.149, 4.85, 21.135], [3.355, 1.59, 14.895], [0.364, 4.483, 14.436], [9.32, 2.656, 18.435], [1.969, 9.363, 16.846], [0.431, 8.075, 17.396], [2.144, 3.408, 22.664], [1.807, 10.454, 14.733], [3.896, 3.734, 20.847], [0.112, 10.613, 16.84], [2.155, 5.424, 18.831], [4.224, 6.529, 18.538], [2.059, 8.197, 15.098], [9.144, 0.968, 22.602], [3.896, 8.983, 20.848], [0.395, 1.002, 20.65], [4.741, 2.818, 15.359], [2.083, 10.281, 18.872], [7.394, 6.261, 20.654], [1.796, 2.304, 18.309], [7.284, 6.369, 18.494], [9.146, 3.41, 22.661], [5.644, 6.22, 22.606], [3.472, 0.398, 16.64], [7.396, 2.265, 22.231], [9.143, 4.544, 15.464], [7.395, 8.983, 20.847], [2.144, 0.966, 22.6], [3.894, 2.261, 22.232], [0.184, 1.217, 18.592], [2.372, 4.878, 15.746], [7.568, 7.222, 16.584], [6.576, 1.824, 17.083], [0.142, 6.166, 12.469], [7.785, 4.293, 17.465], [8.983, 0.199, 14.423], [0.148, 1.255, 15.047], [2.404, 3.949, 17.524], [10.318, 5.237, 16.929], [4.816, 7.526, 14.623], [9.178, 4.966, 19.096], [8.782, 3.869, 18.321], [7.903, 1.208, 15.706], [9.886, 8.524, 13.359], [1.482, 4.1, 15.063], [8.599, 6.299, 14.225], [4.999, 5.756, 16.612], [6.495, 0.575, 17.687], [3.257, 6.671, 15.609], [2.247, 9.225, 14.202]]}, "run_times": ["melt and quench of 2 cells with the learned potential PET-MAD, 64 runs (162 atoms): 2,674 to 4,575 s each on 4 vCPUs (AMD EPYC, Intel Xeon).", "r²SCAN relaxation, 128 runs (162 atoms): 99 to 1,332 s each on 16 vCPUs (AMD EPYC, Intel Xeon).", "HSE06 single point, 4 runs (162 atoms): 365 to 832 s each on 16 vCPUs (AMD EPYC, Intel Xeon)."]}